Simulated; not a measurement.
{"formula": "Ba2CaBi2", "space_group": "Cmc2_1", "property": "orbital make-up of the electronic states", "method": {"name": "r²SCAN+rVV10, with Löwdin's projections of the states", "program": "our DFT code", "known_error": "In our tests on 61 crystals, our DFT code and VASP agreed within 0.05 eV on a centre and 1 point on a share nine times in ten, but another choice of orbitals often changes a share by 10 to 60% of itself, and typically moves a centre by 0.1 eV, or by 0.3 for an early metal's d and 0.7 for a metal's p."}, "notes": ["Our DFT code projects the states on free atoms' orbitals, made orthogonal by Löwdin's method, and our own script averages over energy, so counts and shares are approximate.", "A shell's centre is the mean energy of the middle 80% of its filled states, over all its element's atoms, and its marks are the means around their 10% and 90% points. Its count includes its share of the bonds, so a formally empty shell has one too.", "Energies are from the valence-band top, and states are counted down to −17 eV. A shell may have gaps between its marks, so its centre is a mean and needn't be a level. Weight in a distant band can pull a mark far out, and the centre too.", "The shares of the highest filled and the lowest empty state are means over any states that are degenerate with them. Those within 0.3 eV can differ, since a flatter band nearby can outweigh that state.", "The rest of the states lies in shells that aren't named, such as most elements' outer s, or in no orbital, as between the atoms. Most metals' empty p shells aren't projected on, so their neighbours' counts and shares take in part of that weight.", "The empty d shells of Ba and Ca are projected on for the shares, and not for the counts.", "The d shells of Ba and Ca are wide enough to take in part of the neighbours' states, so their weight in the filled states can be too high.", "These states are calculated without spin–orbit coupling, which would split Ba 5p and Bi 6p.", "The remaining notes are on the crystal's structure and ground state.", "Without spin–orbit coupling, the gap in r²SCAN+rVV10 of a compound of Pb, Bi or Po can be far wider than the real one, as it is in PbTe and Bi₂Te₃.", "With spin–orbit coupling a gap in r²SCAN+rVV10 is usually too narrow, so it needn't be nearer the real one than the gap without."], "structure": {"cell": {"a": 5.169, "b": 19.292, "c": 8.694}, "sites": [["Ba", "4a", 0, 0.0361, 0], ["Ba", "4a", 0, 0.2018, 0.3338], ["Ca", "4a", 0, 0.404, 0.1521], ["Bi", "4a", 0, 0.1762, 0.7428], ["Bi", "4a", 0, 0.438, 0.7903]], "relaxed_in": "r²SCAN+rVV10", "starting_structure": "a calculated one from the Alexandria database"}, "values": {"filled_shells": {"Ba 5p": {"electrons_per_atom": 6.0, "centre_eV": -13.53, "lower_mark_eV": -13.7, "upper_mark_eV": -13.4}, "Bi 6s": {"electrons_per_atom": 1.8, "centre_eV": -9.45, "lower_mark_eV": -9.6, "upper_mark_eV": -9.3}, "Bi 6p": {"electrons_per_atom": 4.9, "centre_eV": -0.89, "lower_mark_eV": -1.8, "upper_mark_eV": -0.4}}, "shares_within_0.3_eV_of_the_valence_band_top_percent": {"Bi 6p": 74, "Ba 5d": 13, "Ca 3d": 9, "the rest": 4}, "shares_within_0.3_eV_of_the_conduction_band_bottom_percent": {"Ba 5d": 75, "Ca 3d": 12, "Bi 6p": 5, "the rest": 8}, "shares_of_the_highest_filled_state_percent": {"Bi 6p": 75, "Ca 3d": 11, "Ba 5d": 10, "the rest": 4}, "shares_of_the_lowest_empty_state_percent": {"Ba 5d": 79, "Ca 3d": 11, "Bi 6p": 1, "the rest": 8}}, "ground_state": {"method": "r²SCAN+rVV10", "program": "our DFT code", "energy_above_hull_meV_per_atom": 1, "magnetic_order": "none"}, "notes_on_the_results": {"notes": ["The highest energy at which Ba 5p holds most of the states is −13.29 eV, and the next band begins 3.45 eV above that."]}, "run_times": {"this_property": ["Our DFT code, r²SCAN+rVV10 single point with density of states, 2 runs (10 atoms, 75 k-points, 847-point k-mesh for the density of states): 69 to 78 s each on 16 vCPUs (AMD EPYC).", "Of these, the runs added for the analysis of the shells (methods run: r²SCAN+rVV10) used 18 vCPU-minutes.", "Of these, the runs added for the analysis of the band edges (methods run: r²SCAN+rVV10) used 21 vCPU-minutes.", "A calculation may also rest on runs that weren't added for it."]}}